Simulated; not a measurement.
{"formula": "SrScO(AsO4)", "space_group": "C2/c", "property": "elastic stiffness", "method": {"name": "r²SCAN, from the stresses under strains of about 1% with the atoms relaxed, at 0 K", "program": "dft", "known_error": "In our tests of r²SCAN on semiconductors and insulators without moments, the bulk modulus was typically 6% from the measured one (167 crystals), and the shear modulus 4%, mostly too high (57)."}, "notes": ["The constants are the independent ones, in Voigt's notation, with x along a and y in the plane of a and b.", "The first three moduli are a polycrystal's, as Hill's means of Reuss's and Voigt's bounds, and they give the sound speeds and the Debye temperature. The hydrostatic bulk modulus is a single crystal's, in the limit of zero pressure. The minimum conductivity is Cahill's estimate of what vibrations alone would carry in the same solid fully disordered, at high temperature, and isn't the crystal's.", "An elastically stable crystal can still have unstable vibrations.", "The remaining notes are on the crystal's structure and ground state.", "The gap in r²SCAN is typically 20 to 30% too narrow, by our tests."], "caution": "Some of these results are doubtful; see the notes after them.", "structure": {"cell": {"a": 6.966, "b": 9.352, "c": 7.308, "beta": 112.55}, "sites": [["Sr", "4e", 0, 0.3272, 0.25], ["Sc", "4a", 0, 0, 0], ["As", "4e", 0, 0.6804, 0.25], ["O", "4e", 0, 0.0761, 0.25], ["O", "8f", 0.1046, 0.2159, 0.6214], ["O", "8f", 0.1743, 0.4285, 0.9176]], "relaxed_in": "r²SCAN", "starting_structure": "a calculated one from the Alexandria database"}, "values": {"bulk_modulus_GPa": 97.5, "shear_modulus_GPa": 37.3, "young_modulus_GPa": 99.2, "poisson_ratio": 0.33, "elastically_stable": true, "elastic_constants_GPa": {"C11": 157, "C12": 54.8, "C13": 44.0, "C22": 230, "C23": 70.9, "C33": 171, "C44": 23.3, "C55": 59.5, "C66": 37.7, "C15": 28.4, "C25": -0.4, "C35": -21.6, "C46": 21.6}, "density_g_per_cm3": 4.34, "hydrostatic_bulk_modulus_GPa": 95.3, "bulk_modulus_bounds_GPa": [95.3, 99.8], "shear_modulus_bounds_GPa": [24.5, 50.0], "universal_anisotropy_index": 5.2, "bulk_over_shear_modulus": 2.62, "young_moduli_along_x_y_z_GPa": [121, 192, 131], "linear_compressibilities_along_x_y_z_per_TPa": [4.79, 2.08, 3.62], "longitudinal_sound_speed_km_per_s": 5.82, "transverse_sound_speed_km_per_s": 2.93, "mean_sound_speed_km_per_s": 3.29, "debye_temperature_K": 408, "minimum_lattice_thermal_conductivity_W_per_m_K": 1.1}, "ground_state": {"method": "r²SCAN", "program": "dft", "energy_above_hull_meV_per_atom": 30, "magnetic_order": "none"}, "notes_on_the_results": {"notes": ["The crystal is so anisotropic that its polycrystal's shear modulus, and what follows from that, is only a rough guide."]}, "run_times": {"this_property": ["r²SCAN relaxation in a fixed cell for the elastic constants, 9 runs (16 atoms, 84 k-points): from 8 s (4 steps) to 18 s (5 steps) on 16 vCPUs (AMD EPYC), summing to 2.0 min."]}}